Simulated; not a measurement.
{"formula": "CuInTe2", "space_group": "I-42d", "property": "the elastic constants, and the bulk, shear and Young's moduli", "method": {"name": "small strains, starting from the crystal as relaxed in r²SCAN+D4", "program": "our DFT code", "run_in": "r²SCAN+D4", "as_run": ["Our DFT code strained the relaxed crystal, in r²SCAN+D4."], "in_general": "The cell is strained slightly along each independent direction, its atoms are relaxed, and the elastic constants are read from the stresses, in the ground state's own method and magnetic order. The moduli are Hill's means for a dense polycrystal at 0 K. They say how a perfect crystal gives at first, and nothing of when it yields or breaks. Our DFT code, VASP or ABINIT gives the forces and stresses, and our own scripts fit the constants to them. Outside our DFT code they also relax the atoms, and they correct VASP's stress for its cutoff."}, "notes": ["Our DFT code strained the relaxed crystal, in r²SCAN+D4."], "structure": {"cell": {"a": 6.207, "c": 12.432}, "sites": [["Cu", "4a", 0, 0, 0], ["In", "4b", 0, 0, 0.5], ["Te", "8d", 0.2161, 0.25, 0.125]], "relaxed_in": "r²SCAN+D4", "starting_structure": "a measured one from the Crystallography Open Database"}, "values": {"bulk_modulus_in_GPa": 51, "shear_modulus_in_GPa": 22, "Young's_modulus_in_GPa": 58}, "notes_on_the_results": {"notes": ["Elastic constants in GPa (atoms relaxed under strains of about 1%, x along a and y in the plane of a and b): C₁₁ = 69.3, C₁₂ = 42.5, C₁₃ = 41.7, C₃₃ = 68.6, C₄₄ = 30.2, C₆₆ = 30.6.", "A polycrystal, by Hill's mean: bulk modulus 51.0 GPa, shear modulus 21.9 GPa, Young's modulus 57.6 GPa, Poisson's ratio 0.31.", "A scan of these strained cells with the program dftd4 found no sharp step in D4."]}, "run_times": {"this_calculation": ["Our DFT code, r²SCAN+D4 relaxation in a fixed cell for the elastic constants, 5 runs (8 atoms, 11×11×11 k-mesh): from 30 s (2 steps) to 10 min (5 steps) on 16 vCPUs, summing to 24 min.", "dftd4, D4 dispersion coefficients under strain (8 atoms): 1 s on 4 vCPUs (AMD EPYC).", "Together these used 6.5 vCPU-hours."]}}